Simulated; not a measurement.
{"formula": "BaAg5Ga2", "space_group": "Immm", "property": "optical response and colour of a metal", "method": {"name": "r²SCAN", "program": "dft", "known_error": "In our tests on 21 metals, its reflectance near 633 nm missed the measured one by 4 percentage points in the median, but by 19 to 28 in copper, TiN and AuAl₂, and in an earlier test by 38 in VN."}, "notes": ["The spectrum is that of independent particles, without local fields or spin–orbit coupling. The free electrons' damping isn't calculated, but taken as 0.1 eV. The transitions between bands are smeared by 0.1 eV, and their lifetimes, which would smooth peaks and dips, are left out.", "A reflectance is a flat surface's at normal incidence, and the colour is that of its mirror reflection in daylight. They and ε are means over polarisations. The film is free-standing and has that mean ε, and the sunlight is AM1.5G. The sphere is far smaller than the wavelength, and a value for a range is a mean over photon energy.", "r²SCAN puts the filled d bands of Ag too high, so any transitions from them begin too low, in a true metal by some tenths of an eV.", "The lowest plasmon is taken as the first energy at which ε₁ rises through zero with an ε₂ under 2, or under 5 if that zero is sharp. The strongest peak of energy loss can lie far higher."], "values": {"unscreened_plasma_energy_of_free_electrons_eV": 5.08, "least_unscreened_plasma_energy_over_polarisations_eV": 3.86, "polarisation_of_plasmon_and_onset": "along a", "lowest_plasmon_eV": 7.89, "interband_onset_eV": null, "reflectance_percent": {"450 nm": 61, "550 nm": 74, "633 nm": 76, "650 nm": 75}, "permittivity_at_633_nm": {"ε1": -14, "ε2": 14}, "interband_ε2": {"0.5 eV": 59, "0.75 eV": 43, "1 eV": 36, "1.25 eV": 33, "1.5 eV": 22, "2 eV": 13, "3 eV": 4.7, "5 eV": 6.2}, "plasmonic_quality_−ε1/ε2_at_633_nm": 1.0, "colour_CIELAB": {"L*": 89, "a*": -1, "b*": 10, "C*": 10}, "sunlight_absorbed_by_an_opaque_piece_percent": 28, "daylight_through_a_10_nm_film_percent": 36, "width_of_hyperbolic_range_eV": 0.0, "absorption_of_a_small_sphere_in_water_um2_per_um3": {"400 to 700 nm": 30, "700 to 1350 nm": 3.8}, "mean_interband_ε2_from_800_to_2500_nm": 37}, "structure": {"cell": {"a": 4.338, "b": 7.543, "c": 10.48}, "sites": [["Ba", "2a", 0, 0, 0], ["Ag", "2d", 0.5, 0, 0.5], ["Ag", "8l", 0, 0.1842, 0.3528], ["Ga", "4j", 0.5, 0, 0.2514]], "relaxed_in": "r²SCAN", "starting_structure": "a calculated one from the Alexandria database"}, "ground_state": {"method": "r²SCAN", "program": "dft", "energy_above_hull_meV_per_atom": 77, "magnetic_order": "none"}, "notes_on_the_results": {"notes": ["The free electrons' plasma energy is 5.08 eV (5.7 along a, 5.5 along b and 3.9 along c). The plasmon is given for light polarised along a, where the crystal conducts best. That polarisation's ε₁ first rises through zero at 3.81 eV, but with an ε₂ of 3.2 that is too damped to count as a plasmon. With such a loss a zero counts only if its width is under a fifth of its energy, and this one's width is 1.66 eV. The lowest zero that is sharp, or has little loss, is the plasmon at 7.89 eV. By axis, the lowest plasmons are: 7.89 eV (a zero at 3.81 eV is too damped) along a, 7.58 eV (a zero at 3.93 eV is too damped) along b and none under 8 eV (a zero at 3.64 eV is too damped) along c.", "Up to 8 eV, the mean ε₂ of the transitions between bands has a local peak of 6.7 at 4.8 eV. For light polarised along a, the ε₂ of the transitions between bands is already over 1 at 0.3 eV, the lowest energy that is looked at, so no onset is given. A clear window, in which it stays under 1 just above the plasmon, is looked for only where the plasmon lies under 5 eV.", "At 633 nm, by axis, ε is −18 + 11i along a, −14 + 6.4i along b and −11 + 26i along c. Depending on the polarisation, it reflects 80% along a, 82% along b and 66% along c, a contrast of 15 points by the unrounded values.", "Between 0.5 and 5 eV, a small sphere of it in water absorbs with its most prominent peak at 3.30 eV, where its cross-section for each volume is 99 μm² per μm³ and ε is −3.1 + 2.7i for the polarisation that absorbs most. The sphere's plasmon needs ε₁ near −3.5 and a small ε₂.", "From 7.58 eV to 8 eV, the highest that is looked at, ε₁ is negative for one polarisation and positive for another, and that is the widest of several such stretches. But to count as hyperbolic it has to be larger in size than ε₂ in both, and no such range is 0.05 eV wide. Within that stretch it comes nearest at 7.90 eV, where ε is 0.01 + 1.7i along a, 0.15 + 2.0i along b and −0.12 + 1.6i along c."]}, "run_times": {"this_property": ["r²SCAN single point with independent-particle optics (8 atoms, 360 k-points, 121 bands, k·p interpolation between the k-points): 3.1 min on 4 vCPUs (Intel Xeon)."]}}